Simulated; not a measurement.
{"formula": "MgTi5Mn4", "space_group": "P4/mmm", "property": "electric field gradients and quadrupole couplings", "method": {"name": "r²SCAN", "program": "dft", "known_error": "In our tests on 74 crystals, none a known magnet or with a U, 83 quadrupole couplings lay typically 10% from the measured ones, but small ones can be far off, and in four salts with nearly degenerate d orbitals Fe's Mössbauer splittings were mostly 1.6 to 3 times too large."}, "notes": ["The gradients are for atoms at rest. Vzz is the tensor's principal value of largest size. A coupling is the size of eQVzz/h, for the isotope's tabulated quadrupole moment Q (Stone, IAEA, INDC(NDS)-0833, 2021). A site's number counts its element's sites in the structure's order.", "The gradients are those of the magnetic state, whose order, uneven filling of the orbitals or slight distortion can give a site a gradient or an asymmetry that the structure's symmetry forbids. Where it makes a site's atoms differ, the largest is given. An NQR line leaves out the hyperfine field of that order, which would split it.", "The remaining notes are on the crystal's structure and ground state.", "r²SCAN can give a metal moments that are too large, or that the real one lacks, and can choose the wrong order."], "caution": "Some of these results are doubtful; see the notes after them.", "structure": {"cell": {"a": 3.015, "c": 16.252}, "sites": [["Mg", "1a", 0, 0, 0], ["Ti", "1d", 0.5, 0.5, 0.5], ["Ti", "2h", 0.5, 0.5, 0.1365], ["Ti", "2h", 0.5, 0.5, 0.3103], ["Mn", "2g", 0, 0, 0.2168], ["Mn", "2g", 0, 0, 0.4075]], "relaxed_in": "r²SCAN", "starting_structure": "a calculated one from the Alexandria database"}, "values": {"sites": {"Mg": {"Vzz_1e21_V_per_m2": -0.17, "asymmetry": 0.0, "isotope": "25Mg", "quadrupole_coupling_size_MHz": 0.826, "highest_NQR_line_MHz": 0.248}, "Ti1": {"Vzz_1e21_V_per_m2": 0.96, "asymmetry": 0.0, "isotope": "49Ti", "quadrupole_coupling_size_MHz": 5.72, "highest_NQR_line_MHz": 1.23}, "Ti2": {"Vzz_1e21_V_per_m2": 2.73, "asymmetry": 0.0, "isotope": "49Ti", "quadrupole_coupling_size_MHz": 16.3, "highest_NQR_line_MHz": 3.5}, "Ti3": {"Vzz_1e21_V_per_m2": -1.03, "asymmetry": 0.0, "isotope": "49Ti", "quadrupole_coupling_size_MHz": 6.14, "highest_NQR_line_MHz": 1.31}, "Mn1": {"Vzz_1e21_V_per_m2": 1.53, "asymmetry": 0.0, "Vzz_axis": "along c", "isotope": "55Mn", "quadrupole_coupling_size_MHz": 12.2, "highest_NQR_line_MHz": 3.65}, "Mn2": {"Vzz_1e21_V_per_m2": -0.41, "asymmetry": 0.0, "Vzz_axis": "along c", "isotope": "55Mn", "quadrupole_coupling_size_MHz": 3.28, "highest_NQR_line_MHz": 0.985}}}, "ground_state": {"method": "r²SCAN", "program": "dft", "energy_above_hull_meV_per_atom": 28, "magnetic_order": "ferrimagnetic", "kind_of_order_is_decided_in_this_method": false}, "notes_on_the_results": {"notes": ["By Löwdin's projections, Mn1's d orbitals hold 6.06 electrons, and dxy + dx²−y² − (dxz + dyz)/2 − dz² is −0.04, with z along the axis of Vzz; Mn2's d orbitals hold 5.90 electrons, and dxy + dx²−y² − (dxz + dyz)/2 − dz² is 0.00, with z along the axis of Vzz. These counts move charge from anions to cations, so they compare only between sites with like neighbours, and to about 0.03 electron. A positive imbalance makes Vzz more positive, but uneven p orbitals, which aren't counted, often outweigh it.", "At Mg, Ti1, Ti2 and Ti3, a coarser mesh of k-points may change the gradient by up to a quarter, or by 0.04 × 10²¹ V/m² where it is small.", "The remaining notes are on the crystal's structure and ground state.", "The magnetic order is undecided, since the lowest states are too close to rank with confidence."]}, "run_times": {"this_property": ["r²SCAN single point with electric field gradients, 2 runs (10 atoms, spin-polarised): 55 s (1,350 k-points) and 2.2 min (2,700 k-points) on 16 vCPUs (AMD EPYC).", "r²SCAN single point (10 atoms, 576 k-points, spin-polarised): 1.8 min on 4 vCPUs (AMD EPYC).", "Together these used 58 vCPU-minutes."]}}